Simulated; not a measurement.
{"formula": "Na3NpBr6", "space_group": "P2_1/c", "property": "Mössbauer parameters", "of": {"nucleus": "237Np"}, "method": {"name": "r²SCAN", "program": "dft", "known_error": "In our tests its isomer shifts missed 6 measured ones by 6 mm/s on average, of a range of 92."}, "notes": ["The parameters are for atoms at rest. They are calculated with harder PAW data than usual. Velocities are for the γ ray of 59.54 keV. They are calculated without the U, on the structure and in the magnetic order that r²SCAN+U gave. The coupling is eQVzz, for the ground level's tabulated quadrupole moment Q of +3886 mb (Stone, IAEA, INDC(NDS)-0833, 2021).", "The isomer shift is against NpAl₂, from the density at the nucleus by a straight line that is fitted to the measured shifts of 6 sites. So few sites, of which only one is in a metal, make the known error itself unsure. The one of Np(VI) was missed by 16 mm/s when it was left out of the fit. We haven't compared this nucleus's calculated couplings with measured ones.", "Spin–orbit coupling is left out, which can move the gradients at and beside Np. In our tests it moved some heavy elements' by next to nothing, and Bi's in Bi₂Se₃ by over half.", "The gradients are those of the magnetic state, whose order, uneven filling of the orbitals or slight distortion can give a site a gradient or an asymmetry that the structure's symmetry forbids.", "The remaining notes are on the crystal's structure and ground state.", "The ground state's moments on neptunium are the spins alone, without the orbital moments that spin–orbit coupling brings. The real moments on neptunium, and their order, may be quite different, or they may vanish.", "With spin–orbit coupling a gap in r²SCAN+U is usually too narrow, so it needn't be nearer the real one than the gap without.", "r²SCAN+U can choose the wrong magnetic order, or give one to a crystal that really has none."], "caution": "The crystal's structure or ground state is in some doubt; see the notes after the results.", "structure": {"cell": {"a": 7.229, "b": 7.767, "c": 12.974, "beta": 122.01}, "sites": [["Na", "2a", 0, 0, 0], ["Na", "4e", 0.2024, 0.0894, 0.7383], ["Np", "2d", 0.5, 0, 0.5], ["Br", "4e", 0.101, 0.1813, 0.428], ["Br", "4e", 0.2441, 0.6854, 0.4163], ["Br", "4e", 0.4043, 0.0667, 0.2547]], "relaxed_in": "r²SCAN+U (U = 1 eV on Np)", "starting_structure": "a calculated one from the Alexandria database"}, "values": {"sites": {"Np": {"isomer_shift_mm_per_s": 29, "quadrupole_coupling_mm_per_s": null}}}, "ground_state": {"method": "r²SCAN+U", "program": "dft", "energy_above_hull_meV_per_atom": 33, "magnetic_order": "ferromagnetic", "kind_of_order_is_decided_in_this_method": false}, "notes_on_the_results": {"notes": ["At Np the calculation gives a quadrupole coupling eQVzz of −18.28 mm/s, from Vzz = −9.34 at 35° to its shortest bond (to Br) and η = 0.54, with Vzz in 10²¹ V/m².", "No quadrupole coupling is given as a value, since the f shell may be partly filled, and this calculation can't be relied on for which of its orbitals are filled.", "No hyperfine field is given, since at Np it usually comes mostly from the 5f electrons' orbital moment, which needs spin–orbit coupling.", "The remaining notes are on the crystal's structure and ground state.", "The magnetic order is undecided, since the lowest states are too close to rank with confidence. The spins lie 7.2 Å or more apart and hardly couple, so they would be paramagnetic at all but the lowest temperatures.", "The electrons with a U may settle in several states, and this is the lowest that a search found in this cell."]}, "run_times": {"this_property": ["r²SCAN single point (20 atoms, 18 k-points, spin-polarised): 1.9 min on 4 vCPUs (Intel Xeon).", "r²SCAN single point (20 atoms, 75 k-points, spin-polarised): 1.7 min on 16 vCPUs (Intel Xeon).", "r²SCAN single point with electric field gradients (20 atoms, 75 k-points, spin-polarised, 800 eV cutoff): 3.0 min on 16 vCPUs (Intel Xeon).", "Together these used 83 vCPU-minutes."]}}